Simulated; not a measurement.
{"molecule": "IrMe(CO)2", "what": "The cross section and rate for the ionisation of dicarbonyl(methyl)iridium by electrons, with its polarisability, in the gas", "formula": "C3H3IrO2", "ligands": {"Me": "methyl", "CO": "carbonyl"}, "about": "Each species is calculated as one molecule in vacuum, in its lowest form found. Molecules are chosen to fill series, and some have never been made.", "series": ["The ions of MMe(CO)2, in the gas", "The ions of Ir(CO)2X, in the gas", "The ions of IrMe(CO)ₙ, in the gas"], "method": {"structure": "The lowest form found of the neutral, a singlet, from starts that the learned potential OrbMol-v2 proposed. It was relaxed in ωB97X-D3(BJ), in PySCF.", "cross_section": "The binary-encounter-Bethe (BEB) model of Kim and Rudd (Phys. Rev. A 50, 3954), a formula with no fitted constant, on the binding and kinetic energies of Hartree–Fock orbitals from PySCF 2.15.1. Those are in def2-TZVP. The level with the largest share (97%) of the orbital that ωB97X-D3(BJ)'s ion lacks is moved to ωB97M-V's vertical ionisation energy, as is any that lies above that, and the others keep Hartree–Fock's energies, which are often too deep. The rates depend strongly on those levels, so they're rougher than the peak. It's the total over all the ions that a collision gives, but leaves out excitation followed by autoionisation. Orbitals of like energies are listed together. Atoms beyond Ne have that basis uncontracted, and SBKJC core potentials, after Huo and Kim (Chem. Phys. Lett. 319, 576). Ionisation from those cores is left out.", "on_G₀W₀'s_levels": "The same sum, on ωB97X-D3(BJ)'s orbitals in that basis, with their binding energies from PySCF's G₀W₀ (density-fitted, by analytic continuation), and with no level moved. Each estimates a band of the photoelectron spectrum, without spin–orbit coupling, though beyond about 20 eV a real band often breaks up into satellites. Levels that DFT puts deeper than 40 eV only keep DFT's energies, and are marked so. A level's make-up is Löwdin's, in the free atoms' orbitals.", "dipole_and_polarisability": "ωB97M-V without its VV10 term, in PySCF, with all electrons in x2c-TZVPPall and diffuse functions. The polarisability is the electronic part alone, from the dipole in small static fields."}, "checks_against_measurements": ["On 1 measured peak cross section of a transition metal's compound, BEB on Hartree–Fock's levels is off by 0.30 Å² (2.0%), but that is too few to judge. BEB on G₀W₀'s levels is off by 9.7%.", "The rates, and the cross sections away from the peak, aren't checked.", "On 23 measured first photoelectron bands of transition metals' compounds (mostly closed shells), G₀W₀ is off by a mean of 0.25 eV (2.6%) and at most 0.7 eV, which passes the limit of 5% that was set beforehand. Their deeper levels aren't checked.", "On 16 measured polarisabilities (of hydrides, halides, three metallocenes and OsO4), ωB97M-V is off by a mean of 0.31 Å³ (3.6%), which passes the limit of 6% that was set beforehand, as do its trends. It had no case like this one, so this counts as unchecked."], "vertical_ionisation_energy_eV": {"ωB97M-V": 8.61, "PBE0-D3(BJ)": 8.69, "r²SCAN-D4": 8.74, "B2GP-PLYP-D3(BJ)": 8.91, "CCSD(T)": 8.84}, "Hartree–Fock_orbitals_[binding_eV,kinetic_eV,electrons]": [[9.7, 45.4, 2, "moved to the ionisation energy"], [10.5, 53.9, 2], [11.0, 41.9, 2], [11.2, 56.2, 2], [11.7, 49.7, 2], [14.8, 28.0, 4], [17.5, 52.8, 4], [18.0, 50.7, 4], [18.7, 54.1, 2], [19.2, 53.9, 2], [22.4, 65.3, 4], [24.8, 33.4, 2], [41.2, 77.4, 4], [66.7, 59.8, 6], [114.1, 45.6, 2], [308.3, 436.1, 6], [562.1, 794.4, 4]], "BEB_cross_section_Å²": {"10 eV": 0.212, "12 eV": 0.801, "15 eV": 2.17, "20 eV": 4.73, "30 eV": 9.05, "50 eV": 12.8, "70 eV": 13.9, "100 eV": 13.8, "200 eV": 11.4, "500 eV": 6.96, "1000 eV": 4.28}, "its_peak": {"eV": 82, "Å²": 14.0}, "BEB_rate_coefficient_for_Maxwellian_electrons_m³_per_s": {"kT = 2 eV": {"value": 4.2e-16, "with_the_methods'_highest_and_lowest_ionisation_energies": [3.8e-16, 4.2e-16]}, "kT = 3 eV": {"value": 3e-15, "with_the_methods'_highest_and_lowest_ionisation_energies": [2.9e-15, 3e-15]}, "kT = 5 eV": {"value": 1.8e-14, "with_the_methods'_highest_and_lowest_ionisation_energies": [1.8e-14, 1.8e-14]}, "kT = 10 eV": {"value": 9.3e-14, "with_the_methods'_highest_and_lowest_ionisation_energies": [9.1e-14, 9.3e-14]}}, "on_G₀W₀'s_levels": {"G₀W₀_levels_[binding_eV,kinetic_eV,electrons,make-up]": [[8.5, 46.4, 2, "72% Ir 5d, 20% Ir 6s"], [9.2, 54.5, 2, "77% Ir 5d"], [9.9, 57.0, 2, "81% Ir 5d"], [10.2, 44.6, 2, "47% C 2p, 27% Ir 5d"], [10.6, 49.0, 2, "50% Ir 5d, 27% C 2p"], [13.9, 28.5, 4, "54% C 2p, 33% H 1s"], [15.9, 53.5, 4, "64% O 2p, 30% C 2p"], [16.2, 51.0, 4, "56% O 2p, 32% C 2p"], [16.6, 57.7, 4, "41% O 2p, 20% C 2p"], [19.2, 66.3, 2, "38% O 2p, 26% C 2s"], [19.5, 59.0, 2, "32% C 2s, 26% O 2p"], [21.7, 34.2, 2, "51% C 2s, 38% H 1s"], [34.9, 78.6, 4, "57% O 2s"], [59.5, 60.5, 4, "98% Ir 5p", "DFT's"], [60.5, 60.1, 2, "98% Ir 5p", "DFT's"], [103.0, 46.7, 2, "95% Ir 5s", "DFT's"], [282.0, 435.4, 6, "99% C 1s", "DFT's"], [525.3, 793.7, 4, "100% O 1s", "DFT's"]], "BEB_cross_section_Å²": {"10 eV": 0.32, "12 eV": 1.35, "15 eV": 3.03, "20 eV": 6.27, "30 eV": 11.2, "50 eV": 15.2, "70 eV": 16.2, "100 eV": 16.0, "200 eV": 13.0, "500 eV": 7.86, "1000 eV": 4.82}, "its_peak": {"eV": 78, "Å²": 16.3}, "BEB_rate_coefficient_for_Maxwellian_electrons_m³_per_s": {"kT = 2 eV": 6.4e-16, "kT = 3 eV": 4.3e-15, "kT = 5 eV": 2.4e-14, "kT = 10 eV": 1.2e-13}, "agreement": "Its first level, at 8.53 eV, is 2% below ωB97M-V's vertical ionisation energy without its spin–orbit shift. Its peak is 16% above that on Hartree–Fock's levels, and its rate at kT = 3 eV is 42% above theirs."}, "in_ωB97M-V": {"dipole_moment_D": 1.78, "mean_polarisability_Å³": 12.3}, "atoms_in_ωB97X-D3(BJ)_Å": "Ir 0.000 0.000 0.000; C 0.836 -1.005 -1.595; H -0.003 -1.031 -2.321; H 1.670 -0.500 -2.089; H 1.123 -2.042 -1.401; C -1.033 0.950 1.318; O -1.644 1.512 2.097; C 1.427 -0.016 1.077; O 2.347 -0.031 1.757", "run_times": ["ωB97X-D3(BJ) relaxations of a neutral species, with its vibrations, and its single points in four functionals and with spin–orbit coupling, and its ions at that structure, its Hartree–Fock orbitals and its dipole in small fields, in PySCF (9 atoms): 954 s on 8 vCPUs (AMD EPYC).", "ωB97X-D3(BJ) single points of a neutral and its cation, with the neutral's Hartree–Fock orbitals and G0W0 levels, in PySCF (9 atoms): 34 s on 4 vCPUs (AMD EPYC)."]}